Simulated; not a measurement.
{"formula": "Sc2Hf2Co3", "space_group": "R-3m", "property": "magnetic ground state among collinear orders", "method": {"name": "r²SCAN", "program": "dft", "known_error": "On metals of V to Ni other than oxides and halides in our tests, it told rightly whether a magnet has a net moment or is an antiferromagnet in 82 of 96, made strong magnets' net moments 14% too large on average, and gave moments to 13 of 22 that have no magnetic order. Its competing phases and elements may have used any of our builds. Put on one zero, their energies agreed within 0.13 meV per atom in nine of ten, but about one magnetic run in fifty ended in another state."}, "notes": ["The moments are spins alone, and a site's is that within a sphere whose radius is about 0.4 of its atom's shortest bond.", "A label such as Co1 counts that element's sites, in the structure's order.", "The values with spin–orbit coupling rest on a further run, with no atom moved and the spins started along c. All the others leave it out.", "r²SCAN puts the magnetic metals Cr, Fe and Co too low in energy beside many of their compounds, so one that has been made can seem unstable, most of all where that element is among its competing phases.", "Plain r²SCAN's moments in the antiferromagnetic metals that we tested were about right where the measured ones are large, but 1 to 2 μB too high where those are about 2 μB or less. Plain r²SCAN also gives moments, small or large, to many metals that have no magnetic order."], "caution": "Some of these results are doubtful; see the notes after them.", "values": {"magnetic_order": "antiferromagnetic", "kind_of_order_is_decided_in_this_method": true, "net_moment_μB_per_formula_unit": 0.0, "site_moments_μB": {"Sc": [0.22, -0.22], "Hf": [0.12, -0.12], "Co1": [1.08, -1.08], "Co2": [0.8, -0.8]}, "with_spin_orbit": {"sizes_of_spin_moments_μB": {"Sc": 0.22, "Co": {"from": 0.79, "to": 1.08}}}, "without_it_on_the_same_k_points": {"sizes_of_spin_moments_μB": {"Sc": 0.22, "Co": {"from": 0.8, "to": 1.09}}}, "list_of_orders": [{"order": "the ground state's order (spins opposed in none of the Co1–Co2 pairs at 3.11 Å and all of the Co2–Co2 pairs at 4.32 Å)", "energy_meV_per_magnetic_atom": -20}, {"order": "spins opposed in 1/3 of the Co1–Co2 pairs at 3.11 Å and 2/3 of the Co2–Co2 pairs at 4.32 Å", "energy_meV_per_magnetic_atom": -15.5}, {"order": "spins opposed in 1/3 of the Co1–Co2 pairs at 3.11 Å and 1/3 of the Co2–Co2 pairs at 4.32 Å (0.6 to 0.9 μB on Co)", "energy_meV_per_magnetic_atom": -10.2}, {"order": "parallel spins on Co1 and Co2 (0.4 to 0.8 μB on Co)", "energy_meV_per_magnetic_atom": 0}]}, "structure": {"cell": {"a": 4.437, "c": 21.123}, "sites": [["Sc", "6c", 0, 0, 0.377], ["Hf", "6c", 0, 0, 0.1257], ["Co", "3a", 0, 0, 0], ["Co", "6c", 0, 0, 0.2489]], "relaxed_in": "r²SCAN", "starting_structure": "a calculated one from the Alexandria database"}, "ground_state": {"method": "r²SCAN", "program": "dft", "energy_above_hull_meV_per_atom": 152}, "notes_on_the_results": {"notes": ["By their coarse meshes of k-points, the list's energies can be several meV off.", "Spins are parallel out to 3.12 Å, and opposed in all of the Co2–Co2 pairs at 4.32 Å and in none at 4.39 Å. The spins form (001) layers 1.8 to 3.5 Å apart, three up and three down.", "This is the lowest state found from ten collinear starts. The list's distances and energies, per Co, are from rougher runs with fewer k-points, on the structure relaxed from parallel spins. With the two compared states relaxed and with the full k-points, this state lies 21 meV per Co below the state whose large Co spins are parallel. The list leaves out the state without moments, which lies at +4.2."]}}